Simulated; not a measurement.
{"material": "Fm-3m ThP(100) on Ccce AuSn₄(010)", "family": "joints between two conductors", "design": {"substrate": "AuSn4", "film": "ThP", "fit": 1}, "method": "One abrupt interface between two stoichiometric slabs in vacuum, at 0 K, with the film strained to the substrate. Indices are on the axes of each space group's standard setting. Each crystal was relaxed beforehand in r²SCAN+rVV10 in VASP. The learned potential PET-MAD ranked its faces and endings, and with D3 chose the arrangement, and but for magnetic metals and some other magnets set the film's thinning and inner displacements and each slab's far face, which DFT holds as they are. r²SCAN+rVV10 in our DFT code (PAW, 480 eV, dipole correction) relaxed up to 6 Å on each side of the interface, and the same atoms of each slab alone, for up to three pairs of endings. The values are those of the pair with the highest work of separation less the cost of its two cuts, which is the potential's less what the bare slabs gain in DFT.", "check_against_measurements": {"summary": "The works were compared with published values for 30 pairs. The 6 pairs of solid elements, whose values rest on estimated surface energies, were 0.27 J/m² off (root mean square), but the 24 of a metal on a carbide, nitride or boride, mostly measured as liquid drops and then raised by 28% (the median by which the solid metals' calculated surface energies exceed their liquids' measured surface tensions), were 1.3 J/m² too high on average, and their differences hardly beat predicting none (1.15 against 1.26 J/m²). The work functions of 41 faces, nearly all of elements, were 0.31 eV off, and 0.11 eV too low on average. Works between other compounds, and the distance, are unchecked. About a fifth of the library was added after this comparison: most of its magnets, ordered alloys and semimetals, every crystal of over 24 atoms, and those with Pr, Nd or a noble gas.", "properties": {"work of separation": {"bar": "missed, with an error in a change of 1.18 J/m², against a bar of 0.45 and 1.44 for predicting no change", "least_change_taken_as_resolved": "1.45 J/m²"}, "contact potential": {"bar": "missed, with an error in a change of 0.41 eV, against a bar of 0.30 and 0.82 for predicting no change", "least_change_taken_as_resolved": "0.45 eV"}}}, "warnings": ["Nothing tests how far the two crystals would react in time, or whether this interface could be grown. Other faces, endings or oxygen contents can give very different values."], "caution": "Some of these results are doubtful; see the notes after them.", "substrate": {"formula": "AuSn4", "space_group": "Ccce", "lattice_lengths_A": [6.533, 11.803, 6.516], "face": "(010)", "cells_in_the_ending": 1, "outer_planes_before_relaxing": "Au, Sn₄ at 1.5 Å (the cut goes through a plane of Au₂, and leaves it partly filled, with Au)", "on_the_relaxed_bare_face": "each element's outermost atom lies at a depth of 0.0 Å for Au and 0.4 Å for Sn", "bare_work_function_eV": 4.35}, "film": {"formula": "ThP", "space_group": "Fm-3m", "lattice_lengths_A": [5.854, 5.854, 5.854], "face": "(100)", "cells_in_the_ending": 1, "outer_planes_before_relaxing": "ThP, ThP at 2.9 Å", "on_the_relaxed_bare_face": "each element's outermost atom lies at a depth of 0.0 Å for P and 0.2 Å for Th", "note": "The lattice lengths are the unstrained crystal's, and the bare levels the strained film's.", "bare_work_function_eV": 2.86}, "fit": "5 cells of ThP(100) on 2 of AuSn₄(010), with [01-3] along [101], in 85.1 Å² and 80 atoms; the film is strained by −0.2% and −0.5% in the plane and +0.3% along its normal", "values": {"work_of_separation_J_per_m2": 1.37, "shortest_distance_across_A": 3.29, "contact_potential_eV": -1.48}, "standard_errors": {}, "definitions": {"work_of_separation_J_per_m2": "The energy to part the interface into two relaxed slabs, with the film still strained.", "shortest_distance_across_A": "The shortest distance between an atom of the substrate and one of the film.", "contact_potential_eV": "The film's work function less the substrate's, on the bare faces that join."}, "search": ["the learned potential PET-MAD, with D3's dispersion, relaxed 32 placings, and has a work of separation of 1.32 J/m² for this one", "AuSn₄ ends, before relaxing and in one cell of its face, in Au, Sn₄ at 1.5 Å (the cut goes through a plane of Au₂, and leaves it partly filled, with Au)", "ThP ends, before relaxing and in one cell of its face, in ThP, ThP at 2.9 Å"], "other_endings": [], "bonding": "shortest distance across 3.29 Å (Th–Au, the film's atom first); contacts within 1.17 times their covalent radii and 0.7 Å of both atoms' shortest: Th–Au 4.7 per nm² at 3.29 Å, Th–Sn 18.8 per nm² at 3.35–3.60 Å", "structure": {"cell_A": [[6.516, 6.533, 0.0], [-6.516, 6.533, 0.0], [0.0, 0.0, 34.56]], "symbols": "Au Sn Sn Sn Sn Sn Sn Sn Sn Au Au Sn Sn Sn Sn Sn Sn Sn Sn Au Au Sn Sn Sn Sn Sn Sn Sn Sn Au Au Sn Sn Sn Sn Sn Sn Sn Sn Au Th P Th P Th P Th P Th P Th P Th P Th P Th P Th P Th P Th P Th P Th P Th P Th P Th P Th P Th P Th P", "substrate_atoms": 40, "positions_from_the_learned_potential_A": [[-0.0, 13.06, 6.84], [-1.82, 11.2, 7.29], [1.81, 1.85, 7.29], [-1.86, 8.36, 7.23], [1.85, 4.7, 7.23], [5.44, 5.46, 10.09], [1.08, 1.08, 10.09], [-2.18, 8.73, 10.12], [2.18, 4.35, 10.12], [-0.0, 3.27, 11.64], [-3.26, 6.53, 11.64], [-1.05, 7.62, 13.21], [1.04, 5.46, 13.22], [4.32, 4.38, 13.24], [-4.32, 8.69, 13.25], [-0.81, 8.52, 16.01], [0.79, 4.47, 16.01], [4.52, 5.65, 15.96], [-4.55, 7.35, 15.95], [-3.27, 9.76, 16.29], [-0.0, 6.52, 6.84], [-1.82, 4.67, 7.29], [1.81, 8.38, 7.29], [4.66, 8.36, 7.23], [-4.66, 4.7, 7.23], [-1.07, 5.46, 10.09], [1.08, 7.62, 10.09], [-2.18, 2.19, 10.12], [-4.34, 4.35, 10.12], [-0.0, 9.8, 11.64], [3.26, 6.53, 11.64], [-1.05, 1.08, 13.18], [1.05, 12.0, 13.19], [-2.2, 4.38, 13.24], [2.2, 8.68, 13.25], [-0.86, 1.93, 15.99], [0.83, 11.06, 15.98], [-2.02, 5.7, 15.96], [1.99, 7.3, 15.96], [3.25, 9.77, 16.24], [-3.93, 5.19, 27.51], [-2.63, 7.8, 27.72], [-2.63, 7.81, 24.72], [-3.93, 5.2, 24.73], [-3.93, 5.2, 21.84], [-2.63, 7.81, 21.73], [-2.62, 7.8, 18.75], [-3.91, 5.21, 18.99], [-1.33, 10.42, 27.51], [-0.02, 13.03, 27.72], [-0.02, 13.04, 24.72], [-1.32, 10.42, 24.73], [-1.32, 10.42, 21.84], [-0.02, 13.04, 21.72], [-0.01, 13.03, 18.69], [-1.3, 10.41, 18.99], [3.89, 7.8, 27.51], [-1.33, 3.88, 27.72], [-1.32, 3.89, 24.72], [3.89, 7.81, 24.73], [3.9, 7.81, 21.84], [-1.32, 3.89, 21.72], [-1.31, 3.89, 18.73], [3.89, 7.79, 18.99], [-0.02, 6.5, 27.51], [1.28, 9.11, 27.72], [1.28, 9.12, 24.72], [-0.02, 6.5, 24.73], [-0.02, 6.51, 21.84], [1.29, 9.12, 21.72], [1.3, 9.11, 18.73], [-0.01, 6.5, 18.99], [1.28, 2.58, 27.51], [2.58, 5.19, 27.72], [2.59, 5.2, 24.72], [1.28, 2.58, 24.73], [1.28, 2.58, 21.83], [2.59, 5.2, 21.73], [2.6, 5.2, 18.75], [1.28, 2.58, 18.99]], "relaxed_positions_A": [[-0.0, 13.06, 6.84], [-1.82, 11.2, 7.29], [1.81, 1.85, 7.29], [-1.86, 8.36, 7.23], [1.85, 4.7, 7.23], [5.44, 5.46, 10.09], [1.08, 1.08, 10.09], [-2.18, 8.73, 10.12], [2.18, 4.35, 10.12], [0.0, 3.27, 11.64], [-3.26, 6.53, 11.64], [-1.03, 7.62, 13.2], [1.03, 5.44, 13.2], [4.3, 4.39, 13.21], [-4.3, 8.67, 13.21], [-0.83, 8.52, 16.01], [0.82, 4.51, 16.01], [4.54, 5.66, 15.94], [-4.56, 7.37, 15.94], [-3.26, 9.78, 16.21], [-0.0, 6.52, 6.84], [-1.82, 4.67, 7.29], [1.81, 8.38, 7.29], [4.66, 8.36, 7.23], [-4.66, 4.7, 7.23], [-1.07, 5.46, 10.09], [1.08, 7.62, 10.09], [-2.18, 2.19, 10.12], [-4.34, 4.35, 10.12], [0.0, 9.8, 11.64], [3.26, 6.53, 11.64], [-1.03, 1.08, 13.18], [1.03, 11.98, 13.19], [-2.21, 4.39, 13.21], [2.2, 8.67, 13.22], [-0.86, 1.97, 15.99], [0.84, 11.06, 15.99], [-1.97, 5.68, 15.95], [1.96, 7.35, 15.96], [3.25, 9.78, 16.2], [-3.92, 5.2, 27.6], [-2.62, 7.81, 27.81], [-2.62, 7.82, 24.81], [-3.92, 5.2, 24.82], [-3.92, 5.21, 21.91], [-2.61, 7.82, 21.8], [-2.61, 7.82, 18.77], [-3.92, 5.23, 19.1], [-1.32, 10.42, 27.6], [-0.01, 13.04, 27.81], [-0.01, 13.04, 24.81], [-1.31, 10.43, 24.82], [-1.31, 10.44, 21.91], [-0.01, 13.04, 21.79], [-0.01, 13.05, 18.66], [-1.3, 10.44, 19.1], [3.9, 7.81, 27.6], [-1.32, 3.89, 27.81], [-1.31, 3.9, 24.81], [3.9, 7.81, 24.82], [3.91, 7.82, 21.91], [-1.31, 3.9, 21.8], [-1.32, 3.9, 18.77], [3.9, 7.8, 19.1], [-0.01, 6.5, 27.6], [1.29, 9.12, 27.81], [1.29, 9.12, 24.81], [-0.01, 6.51, 24.82], [-0.01, 6.51, 21.91], [1.3, 9.12, 21.8], [1.3, 9.13, 18.77], [-0.01, 6.51, 19.08], [1.29, 2.58, 27.6], [2.59, 5.2, 27.81], [2.6, 5.2, 24.81], [1.3, 2.59, 24.82], [1.29, 2.59, 21.91], [2.6, 5.2, 21.8], [2.6, 5.2, 18.77], [1.28, 2.58, 19.1]], "largest_force_eV_per_A": 0.021}, "notes_on_the_results": {"warnings": ["The joined cell has rearranged, moving an atom of Au in AuSn₄ by 1.3 Å, and another search could end elsewhere."]}, "run_times": ["structure search with the learned potential PET-MAD and D3 (80 atoms): 131 s on 16 vCPUs (Intel Xeon).", "r²SCAN+rVV10 relaxation of a slab in our DFT code, 3 runs (40 to 80 atoms): 38 to 216 s each on 16 vCPUs (AMD EPYC, Intel Xeon).", "r²SCAN+rVV10 single point of a slab in our DFT code, 3 runs (40 to 80 atoms): 36 to 144 s each on 16 vCPUs (AMD EPYC)."]}